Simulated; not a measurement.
{"formula": "MgRu2O8", "space_group": "P1", "property": "lattice thermal conductivity", "of": {"temperature_K": 300}, "method": {"name": "the phonons' Boltzmann equation with three-phonon, four-phonon and isotope scattering but none by spins, and wave-like tunnelling between branches, on forces from r²SCAN+rVV10", "program": "The DFT code, phono3py 4.13 and FourPhonon 1.3, with our own scripts for the force constants", "known_error": "In our tests near 300 K, some in PBEsol, crystals that were too anharmonic for this method or had imaginary modes came out at 0.3 to 4 times the measured value."}, "notes": ["Those differ slightly, which adds to the error of any difference between the runs, and can by itself fail a check.", "The crystal is taken as perfectly ordered, and any mixing of its elements on one kind of site, as in a solid solution, would usually lower the conductivity, and greatly if their masses differ widely.", "The forces are those of the ferromagnetic state that was calculated, at 0 K. Heat that the spins carry is left out, and so is their scattering of phonons. That scattering would lower the lattice's part, above all where the spins are disordered. In our test at 300 K, MnF₂, MnO and MnTe, and NiO and Fe₂O₃ with a U, came out at 0.7 to 1.4 times their measured conductivities, but Cr₂O₃ at 3.4 times.", "An element's sites are numbered in the order in which the structure lists them.", "Wavevectors q are in the reciprocal axes of the conventional cell.", "The remaining notes are on the crystal's structure and ground state.", "Without a U, the gap in r²SCAN+rVV10 of a compound with moments on an open d shell can be several times too narrow.", "r²SCAN+rVV10 can choose the wrong magnetic order, or give one to a crystal that really has none."], "caution": "Some of these results are doubtful; see the notes after them.", "values": {"conductivity_W_per_m_K": null}, "structure": {"cell": {"a": 5.471, "b": 5.574, "c": 6.873, "alpha": 70.9, "beta": 72.42, "gamma": 67.31}, "sites": [["Mg", "1a", 0, 0, 0], ["Ru", "1a", 0.3112, 0.2655, 0.4913], ["Ru", "1a", 0.6865, 0.6615, 0.0789], ["O", "1a", 0.0498, 0.2632, 0.7068], ["O", "1a", 0.2395, 0.1875, 0.3024], ["O", "1a", 0.3554, 0.5736, 0.4053], ["O", "1a", 0.3842, 0.8596, -0.0062], ["O", "1a", 0.5913, 1.0347, 0.5695], ["O", "1a", 0.7882, 0.7722, 0.2443], ["O", "1a", 0.773, 0.314, 0.1177], ["O", "1a", 0.9264, 0.7649, 0.8604]], "relaxed_in": "r²SCAN+rVV10", "starting_structure": "a calculated one from the Materials Project"}, "ground_state": {"method": "r²SCAN+rVV10", "program": "dft", "energy_above_hull_meV_per_atom": 245, "magnetic_order": "ferromagnetic", "kind_of_order_is_decided_in_this_method": false}, "notes_on_the_results": {"notes": ["The conductivity isn't settled, since at 300 K the calculated widths of its phonons are on average 30.5% of their frequencies, counting none as over 100%, and we trust this perturbation theory only up to 8%. Without four-phonon scattering, whose calculated rates are unsure once they are so high, the mean width would be 11.0%. The fitted force constants give no imaginary phonon.", "The solution itself came to 0.85 W/(m K), as a mean over directions. That and the figures below may be far off, and count as no values. In our tests, crystals that were too anharmonic mostly came out at 0.4 to 0.9 times their measured conductivities, but CuI at 4 times. The force constants were fitted to the forces in 296 randomly displaced supercells, without the long-range forces of Born charges, for which the crystal's gap in r²SCAN+rVV10 is too narrow.", "By direction, the solution came to 0.89 W/(m K) along a, 0.88 along b and 0.78 along c, and its principal values are 0.75, 0.89 and 0.92. The lowest lies 27° from c.", "The heat capacity is 1.90 MJ/(m³ K). In displacements as large as classical thermal motion's, the cubic forces are 17% of the harmonic ones. The strongest bonds set that figure, which says little of a loosely held atom. Over all the modes, most of which carry little heat, the phonons' widths are on average 30.5% of their frequencies, and would be 11.0% without four-phonon scattering. Four-phonon collisions make 49% of the scattering of those that carry the heat.", "Half of the heat is carried by phonons below 28 cm⁻¹, and nine tenths below 270, in a spectrum that reaches 970 and whose widest gap runs from 442 to 761. Half is carried by free paths of over 1.7 nm, in modes that hold 0.78% of the heat capacity. Half is carried by phonons that are faster than 1.8 km/s, and half by those that live longer than 0.81 ps. These medians follow whichever modes still carry the heat, so more scattering can raise them.", "By frequency, in steps of 50 cm⁻¹ from zero, the shares of the heat are 70, 6, 6, 3, 3, 4, 3 and 2%, with 3% above 400. By branch, counted from the lowest at each wavevector, the first 6 carry 22, 26, 23, 1, 1 and 2%, and the other 27 together 24%.", "These are the 8 modes with the largest shares of the heat on this mesh of 891 wavevectors, each with its number of equivalent wavevectors, its frequency, speed and lifetime, and their joint share: branch 3 at q = (0, 0, 1/9), ×2, 19 cm⁻¹, 3.4 km/s, 5.3 ps, 4.0%; branch 3 at q = (0, 1/9, 0), ×2, 26 cm⁻¹, 3.3 km/s, 3.0 ps, 2.6%; branch 1 at q = (1/11, 0, 0), ×2, 8 cm⁻¹, 3.0 km/s, 3.7 ps, 2.2%; branch 2 at q = (1/11, 0, 1/9), ×2, 13 cm⁻¹, 2.4 km/s, 5.8 ps, 2.1%; branch 2 at q = (0, 1/9, 1/9), ×2, 13 cm⁻¹, 2.1 km/s, 6.6 ps, 2.1%; branch 1 at q = (1/11, 0, 1/9), ×2, 5 cm⁻¹, 2.0 km/s, 7.7 ps, 2.0%; branch 2 at q = (1/11, 0, 0), ×2, 12 cm⁻¹, 2.7 km/s, 3.8 ps, 1.8%; branch 3 at q = (0, 1/9, 1/9), ×2, 29 cm⁻¹, 3.3 km/s, 2.2 ps, 1.7%. The modes nearest Γ also stand for the longer waves that the mesh misses, so their shares, and those of the lowest frequencies, depend on the mesh. The four-phonon rates are sampled at random, so the lifetime and share of a mode that is scattered mostly that way can be far off.", "It would be 21% higher without four-phonon scattering, the same with one isotope of each element, and the same by relaxation times, which treat every collision as resisting the flow. Tunnelling between modes gives 84% of it, or 0.72 W/(m K), which is left out of the shares of the heat above. Our own correction for the longest sound waves, which phono3py's mesh samples poorly, gives 2% of the conductivity. In grains of 100 nm, whose walls scatter every phonon, it is 0.85 W/(m K), or 100% as much. Of the heat in those grains, tunnelling aside, half is carried below 29 cm⁻¹ and nine tenths below 284, and the lowest three branches carry 70%. With the bulk crystal's tunnelling, the conductivity within such a grain is 0.89 W/(m K) along a, 0.88 along b and 0.77 along c. Tunnelling isn't calculated again for the mean values without four-phonon scattering, with one isotope of each element and in grains, but is held at 0.72 W/(m K).", "By the fitted force constants, the lowest optical mode at Γ is 55 cm⁻¹, with 55% of its kinetic energy on O (19% on O3), 34% on Ru (17% on Ru1 and 17% on Ru2) and 10% on Mg; and the lowest mode of the waves that double the cell, at q = (1/2, 0, 1/2), is 11 cm⁻¹, moving the atoms mostly along b, with 56% of its kinetic energy on Ru (33% on Ru1 and 22% on Ru2) and 39% on O. Under 40 cm⁻¹ the fit can be off by tens of cm⁻¹, and can hide a weak instability.", "At 300 K its phonons are strongly damped. Heat then also shifts their frequencies, which is left out, and can change the value by a third or more. The widths and the four-phonon share may be too high, and the conductivity too low, since the crystal has stiff bonds, with phonons up to 970 cm⁻¹, and where such bonds swing, as in a molecular ion, this method can overstate four-phonon scattering.", "In its harmonic spectrum, by frozen waves, a mode at Γ or on the zone's boundary is too soft, beside the calculation's noise, to be sure of its frequency or that it's real.", "The remaining notes are on the crystal's structure and ground state.", "The crystal's relaxation moved far from the starting structure.", "The crystal's strongest bonds, judged by their lengths, formed layers before its relaxation, and now form a three-dimensional network.", "Started from a learned potential's guess instead, DFT relaxes the crystal into another form, with space group P1 and 13.56 Å³ per atom, which is 43 meV per atom lower.", "Another structure of this formula, one from the Materials Project in space group C2/m, lies 84 meV per atom below the crystal.", "The ground state leaves out spin–orbit coupling, which is strong on Ru, and can change or remove the moments, and with them the order and any gap."]}, "run_times": {"this_property": ["Drawing of randomly displaced supercells: 3 s on 4 vCPUs (Intel Xeon).", "r²SCAN+rVV10 single point, 297 runs (spin-polarised): from 26 s (33 atoms, 32 k-points) to 3.6 min (55 atoms, 3×3×3 k-mesh) on 16 vCPUs, summing to 5.3 h.", "r²SCAN+rVV10 single point, 3 runs (55 atoms, spin-polarised): from 3.8 min (3×3×3 k-mesh) to 6.5 min (24 k-points) on 16 vCPUs (AMD EPYC), summing to 15 min.", "phono3py and FourPhonon, phonon Boltzmann transport with three-phonon scattering and randomly sampled four-phonon processes, after a fit of force constants to given forces (11 atoms, 891 three-phonon q-points): 16 min on 16 vCPUs (Intel Xeon).", "Together these used 93 vCPU-hours."]}}